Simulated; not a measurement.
{"formula": "SrNbNiAs2", "space_group": "I-4m2", "property": "electric field gradients and quadrupole couplings", "method": {"name": "r²SCAN", "program": "our DFT code", "known_error": "In our tests on 74 crystals, none a known magnet or with a U, 83 quadrupole couplings lay typically 10% from the measured ones, but small ones can be far off, and in four salts with nearly degenerate d orbitals Fe's Mössbauer splittings were mostly 1.6 to 3 times too large."}, "notes": ["The gradients are for atoms at rest. Vzz is the tensor's principal value of largest size. A coupling is the size of eQVzz/h, for the isotope's tabulated quadrupole moment Q (Stone, IAEA, INDC(NDS)-0833, 2021).", "The gradient at Ni is less sure than the known error says. In our repeats of gradients over 0.3 × 10²¹ V/m² that passed our other checks, our DFT code's and VASP's sizes differed by over a quarter at 17 of 48 sites of Ni and 12 of 44 of Ir, against 4% of all others.", "The gradients are those of the magnetic state, whose order, uneven filling of the orbitals or slight distortion can give a site a gradient or an asymmetry that the structure's symmetry forbids. Where it makes a site's atoms differ, the largest is given. An NQR line leaves out the hyperfine field of that order, which would split it."], "caution": "Some of these results are doubtful; see the notes after them.", "structure": {"cell": {"a": 3.985, "c": 13.129}, "sites": [["Sr", "2a", 0, 0, 0], ["Nb", "2c", 0, 0.5, 0.25], ["Ni", "2d", 0, 0.5, 0.75], ["As", "4e", 0, 0, 0.3657]], "relaxed_in": "r²SCAN", "starting_structure": "a calculated one from the Alexandria database"}, "values": {"sites": {"Sr": {"Vzz_1e21_V_per_m2": -3.34, "asymmetry": 0.0, "isotope": "87Sr", "quadrupole_coupling_size_MHz": 24.6, "highest_NQR_line_MHz": 4.1}, "Nb": {"Vzz_1e21_V_per_m2": 3.03, "asymmetry": 0.0, "isotope": "93Nb", "quadrupole_coupling_size_MHz": 23.5, "highest_NQR_line_MHz": 3.91}, "Ni": {"Vzz_1e21_V_per_m2": 2.72, "asymmetry": 0.0, "isotope": "61Ni", "quadrupole_coupling_size_MHz": 10.7, "highest_NQR_line_MHz": 5.33}, "As": {"Vzz_1e21_V_per_m2": 10.3, "asymmetry": 0.6, "Vzz_axis": "at right angles to c", "isotope": "75As", "quadrupole_coupling_size_MHz": 77.7, "highest_NQR_line_MHz": 41.1}}}, "ground_state": {"method": "r²SCAN", "program": "our DFT code", "energy_above_hull_meV_per_atom": 85, "magnetic_order": "ferromagnetic", "kind_of_order_is_decided_in_this_method": false}, "notes_on_the_results": {"notes": ["By Löwdin's projections, As's p orbital along the axis of Vzz holds 1.25 electrons, and the two across it 1.29 each on average. These counts move charge from anions to cations, so they compare only between sites with like neighbours, and to about 0.03 electron. In our tests an imbalance of under 0.2 electron followed the gradient poorly.", "At Sr, Nb and Ni, a coarser mesh of k-points may change the gradient by up to a quarter, or by 0.04 × 10²¹ V/m² where it is small.", "The remaining notes are on the crystal's structure and ground state.", "The magnetic order is undecided, since the lowest states are too close to rank with confidence. DFT often gives a metal weak moments that the real one lacks, so this one's may not be real."]}, "run_times": {"this_property": ["Our DFT code, r²SCAN single point with electric field gradients (5 atoms, 3,969 k-points, spin-polarised): 1.8 min on 16 vCPUs (Intel Xeon).", "Our DFT code, r²SCAN single point with electric field gradients (5 atoms, 1,944 k-points, spin-polarised): 3.7 min on 4 vCPUs (Intel Xeon).", "Our DFT code, r²SCAN single point (5 atoms, 972 k-points, spin-polarised): 2.0 min on 4 vCPUs (Intel Xeon).", "Together these used 51 vCPU-minutes."]}}